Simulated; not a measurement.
{"material": "amorphous Al₁O₁.₂₉N₀.₁₄ on monolayer MoSe₂", "family": "amorphous insulators on monolayer channels", "design": {"channel": "MoSe2", "host": "Al", "guest": null, "share": 0.4, "nitrogen": 0.1}, "what": "one periodic stack of amorphous Al₁O₁.₂₉N₀.₁₄ and monolayer MoSe₂, with two interfaces", "formula": "Al61Mo12H8N9O82Se24", "method": "A stack is periodic, with one perfect trigonal prismatic sheet of 12 formula units between the two faces of a film of the insulator. The film was melted and quenched alone by the learned potential PET-MAD, with every mass set to 25 u, and four hydrogens on each face, which extra anions balance (two H₂O in an oxide). Restraints kept it within 21 Å, the anions apart, and each hydrogen on an anion near its face. That potential, with D3's dispersion, laid the sheet on the film and set the stack's height. Then r²SCAN+rVV10 relaxed its atoms for up to about eight steps at Γ, and r²SCAN at one other k-point lined up the sheet and the film's middle by the potentials at their atoms. The insulator's edges are medians over 6 cells of the glass alone, which PET-MAD quenched and r²SCAN relaxed. They are from PBE0 with 1/ε∞ of exact exchange, in one snapshot of PET-MAD's zero-point and 300 K vibrations. The sheet is cut from the 2H crystal, as r²SCAN+rVV10 relaxes that. Its edges are the free sheet's in HSE06, each moved as spin–orbit coupling moves r²SCAN's. The code is our DFT code, but for the crystal, the spin–orbit shifts and the glass's ε∞, which are VASP's.", "check_against_measurements": {"summary": "This method failed its check, against 20 barriers for holes by photoemission on MoS₂ and WS₂ of one or more layers. A change of insulator was 1.31 eV off (root mean square), where 0.5 was allowed and predicting no change gives 1.28. The values were 1.0 eV off, and the worst, one each of TiO₂ and ZnO, 2.5 eV. Three changes of channel on silica were 0.95 eV off, against 0.57. Six conduction edges by internal photoemission were from 0.4 eV too low to 1.4 eV too high. These figures are from before hydrogen was tethered to the anions in the melt. The channel's gap, which the barrier for electrons subtracts, is unchecked, as are the density, the permittivity and the bonds.", "properties": {}}, "caveats": ["The barriers rest on the dipoles of the film's faces, which the potential and the assumed amount of hydrogen set, and the standard errors leave that out. The potential feels no long-range field, and nothing keeps a film unpolarised. So a stack's barriers are for the film's middle, between faces whose own can differ by 2 eV. An insulator that is grown on a sheet may meet it quite differently, and its screening of the sheet's gap isn't included.", "A stack has a gap if r²SCAN gives it over 0.3 eV at its one k-point. The others are averaged in, and the mean is unsound if they are the majority.", "By our own rule, a cell is partly crystallised if its cations' strongest Bragg peak is over half a perfect crystal's. Glassy ones have 0.15 to 0.4 of it, and some lie between.", "The hybrid's gaps of these glasses can miss those of real films by about 2 eV either way. Silica's is 9.9 eV against a measured 8.9 (Afanas'ev and Stesmans, 2000).", "The quick quench leaves defects in some films, such as molecules of water, or silicon with under four anions."], "this_stack": {"electron_barrier_ev": 1.815, "hole_barrier_ev": 2.868, "r2scan_gap_at_one_k_point_ev": 1.998}, "mean_of_all_stacks": {"electron_barrier_ev": 1.577, "hole_barrier_ev": 3.103, "percent_with_a_gap": 100.0}, "partly_crystallised": false, "strongest_bragg_peak_of_the_cations": 0.212, "closest_pair_across_without_hydrogen": {"atoms": "Se–O", "angstrom": 3.0}, "hydrogens_on_no_anion": 0, "oxygens_with_two_or_more_hydrogens": 0, "quench_ps": 13.8, "structure_from_learned_potential": {"lattice_angstrom": [[11.46, 0.0, 0.0], [-5.73, 9.924, 0.0], [0.0, 0.0, 27.062]], "sites_fractional": [["Mo", 0.1499, 0.6736, 0.063], ["Se", 0.8166, 0.3381, 0.003], ["Se", 0.8151, 0.3392, 0.1255], ["Mo", 0.3165, 0.0052, 0.0638], ["Se", 0.9828, 0.6734, 0.0021], ["Se", 0.9834, 0.6719, 0.1249], ["Mo", 0.1499, 0.1719, 0.0646], ["Se", 0.8177, 0.8407, 0.0032], ["Se", 0.8162, 0.8373, 0.1256], ["Mo", 0.3172, 0.5059, 0.0634], ["Se", 0.9813, 0.1722, 0.0051], ["Se", 0.984, 0.1734, 0.1262], ["Mo", 0.4834, 0.8387, 0.0637], ["Se", 0.1488, 0.5044, 0.0026], ["Se", 0.1511, 0.5086, 0.1241], ["Mo", 0.4843, 0.3387, 0.0627], ["Se", 0.1498, 0.0063, 0.003], ["Se", 0.1507, 0.0058, 0.1255], ["Mo", 0.6502, 0.6724, 0.0636], ["Se", 0.3152, 0.3374, 0.0023], ["Se", 0.32, 0.3399, 0.1239], ["Mo", 0.8156, 0.0047, 0.0653], ["Se", 0.4838, 0.6721, 0.0022], ["Se", 0.4828, 0.6716, 0.1247], ["Mo", 0.6497, 0.1712, 0.0642], ["Se", 0.3176, 0.8399, 0.0022], ["Se", 0.3163, 0.8386, 0.1246], ["Mo", 0.8167, 0.506, 0.0636], ["Se", 0.4838, 0.1708, 0.0024], ["Se", 0.4831, 0.1727, 0.1247], ["Mo", 0.9837, 0.8394, 0.0641], ["Se", 0.6509, 0.5064, 0.0019], ["Se", 0.6492, 0.5049, 0.1238], ["Mo", 0.9826, 0.3397, 0.0649], ["Se", 0.6511, 0.0053, 0.0032], ["Se", 0.6479, 0.0045, 0.1257], ["Al", 0.4567, 0.0548, 0.6246], ["Al", 0.5209, 0.8379, 0.6046], ["O", 0.1708, 0.7589, 0.2582], ["O", 0.2976, 0.3806, 0.6388], ["O", 0.51, 0.1444, 0.3763], ["O", 0.9772, 0.7204, 0.5417], ["O", 0.3197, 0.0685, 0.6355], ["Al", 0.9788, 0.2902, 0.679], ["Al", 0.1398, 0.5667, 0.4503], ["Al", 0.8005, 0.1157, 0.4661], ["O", 0.4078, 0.4785, 0.5128], ["Al", 0.7977, 0.9545, 0.7851], ["O", 0.7405, 0.1384, 0.2487], ["O", 0.2875, 0.406, 0.3124], ["Al", 0.9803, 0.3485, 0.543], ["O", 0.9291, 0.4682, 0.5612], ["Al", 0.172, 0.538, 0.7206], ["O", 0.5396, 0.5829, 0.8512], ["O", 0.3933, 0.8704, 0.6267], ["O", 0.1101, 0.4611, 0.3891], ["Al", 0.0631, 0.5912, 0.2784], ["O", 0.1913, 0.4953, 0.7846], ["O", 0.8506, 0.0627, 0.8335], ["Al", 0.5531, 0.5485, 0.3721], ["Al", 0.523, 0.1198, 0.4411], ["O", 0.7666, 0.4009, 0.3903], ["O", 0.3041, 0.6031, 0.6757], ["Al", 0.1067, 0.0367, 0.7716], ["Al", 0.0629, 0.3027, 0.4336], ["N", 0.0614, 0.8504, 0.7857], ["O", 0.8142, 0.6208, 0.6096], ["O", 0.3582, 0.366, 0.7409], ["O", 0.468, 0.8908, 0.2761], ["O", 0.6133, 0.7894, 0.4259], ["Al", 0.813, 0.4971, 0.7596], ["N", 0.5454, 0.1344, 0.5689], ["Al", 0.2664, 0.8246, 0.4712], ["O", 0.7473, 0.7735, 0.7835], ["Al", 0.6743, 0.2902, 0.6887], ["O", 0.8772, 0.2958, 0.3281], ["Al", 0.8738, 0.7892, 0.6264], ["Al", 0.2526, 0.028, 0.5015], ["Al", 0.5771, 0.4215, 0.2676], ["O", 0.2656, 0.1472, 0.3566], ["O", 0.8367, 0.6652, 0.8574], ["Al", 0.805, 0.3027, 0.2688], ["O", 0.8067, 0.7991, 0.6854], ["N", 0.0159, 0.3363, 0.6125], ["Al", 0.9918, 0.7054, 0.8361], ["O", 0.6632, 0.9205, 0.7449], ["Al", 0.0105, 0.1751, 0.8509], ["Al", 0.2376, 0.2613, 0.689], ["Al", 0.2724, 0.5328, 0.346], ["O", 0.8312, 0.5557, 0.4825], ["O", 0.1065, 0.6505, 0.8708], ["N", 0.3415, 0.9972, 0.4466], ["O", 0.0575, 0.8635, 0.6305], ["O", 0.3203, 0.7022, 0.4603], ["O", 0.3884, 0.2927, 0.2587], ["O", 0.6172, 0.8777, 0.6582], ["O", 0.7833, 0.396, 0.6424], ["O", 0.2419, 0.8746, 0.5336], ["O", 0.1258, 0.3187, 0.7157], ["Al", 0.8832, 0.1455, 0.3492], ["O", 0.2034, 0.0984, 0.7173], ["Al", 0.6179, 0.3063, 0.3496], ["O", 0.137, 0.1977, 0.8052], ["Al", 0.6517, 0.0934, 0.5376], ["Al", 0.9328, 0.437, 0.3677], ["O", 0.032, 0.3537, 0.86], ["O", 0.5946, 0.2823, 0.47], ["O", 0.2604, 0.8673, 0.3477], ["O", 0.0916, 0.9211, 0.3819], ["O", 0.9349, 0.4582, 0.2479], ["Al", 0.7045, 0.4443, 0.445], ["O", 0.5001, 0.5336, 0.2445], ["Al", 0.888, 0.8023, 0.7434], ["Al", 0.3219, 0.7833, 0.3072], ["N", 0.0695, 0.4119, 0.4833], ["O", 0.7403, 0.3307, 0.7464], ["Al", 0.6316, 0.0028, 0.2823], ["O", 0.0125, 0.4603, 0.6926], ["Al", 0.6728, 0.0296, 0.6947], ["O", 0.719, 0.5311, 0.2335], ["O", 0.719, 0.994, 0.3354], ["O", 0.0802, 0.9432, 0.485], ["Al", 0.9738, 0.741, 0.4776], ["O", 0.943, 0.9826, 0.7518], ["O", 0.1992, 0.3889, 0.2105], ["Al", 0.1131, 0.7885, 0.5811], ["Al", 0.6632, 0.4683, 0.6235], ["N", 0.9792, 0.5683, 0.7932], ["Al", 0.5169, 0.5877, 0.5552], ["O", 0.1183, 0.6618, 0.6183], ["O", 0.5778, 0.3819, 0.6817], ["O", 0.8385, 0.9923, 0.4874], ["Al", 0.0616, 0.7124, 0.747], ["Al", 0.7227, 0.8574, 0.3693], ["O", 0.3953, 0.5354, 0.3948], ["O", 0.3753, 0.7194, 0.3593], ["Al", 0.0958, 0.7674, 0.3761], ["Al", 0.685, 0.7, 0.4587], ["Al", 0.3038, 0.0219, 0.3799], ["O", 0.1977, 0.7146, 0.7181], ["O", 0.5494, 0.534, 0.6121], ["Al", 0.2167, 0.3529, 0.7731], ["O", 0.6528, 0.7169, 0.5208], ["Al", 0.9648, 0.4729, 0.6265], ["O", 0.6521, 0.4212, 0.5581], ["Al", 0.3277, 0.4093, 0.2477], ["N", 0.3491, 0.1974, 0.5225], ["O", 0.8873, 0.2049, 0.4135], ["O", 0.8497, 0.892, 0.5879], ["Al", 0.5274, 0.2616, 0.5346], ["Al", 0.0817, 0.075, 0.3694], ["Al", 0.4356, 0.7005, 0.416], ["O", 0.6319, 0.9354, 0.5571], ["O", 0.897, 0.6543, 0.7223], ["Al", 0.5362, 0.4648, 0.7286], ["O", 0.1358, 0.263, 0.5411], ["Al", 0.3538, 0.2956, 0.3236], ["O", 0.4445, 0.6669, 0.5931], ["O", 0.0752, 0.15, 0.904], ["O", 0.0948, 0.1627, 0.4313], ["O", 0.533, 0.6099, 0.7029], ["O", 0.6261, 0.0609, 0.4682], ["O", 0.1149, 0.1463, 0.6419], ["Al", 0.693, 0.6319, 0.8247], ["Al", 0.7574, 0.8909, 0.5405], ["O", 0.2128, 0.594, 0.2958], ["O", 0.6625, 0.5126, 0.7753], ["N", 0.5324, 0.4027, 0.3389], ["Al", 0.2913, 0.3121, 0.5165], ["O", 0.6256, 0.5413, 0.4305], ["Al", 0.2615, 0.726, 0.656], ["Al", 0.1391, 0.2817, 0.6038], ["N", 0.0971, 0.7069, 0.4409], ["O", 0.005, 0.6062, 0.3412], ["Al", 0.4209, 0.5544, 0.6467], ["O", 0.0333, 0.162, 0.3294], ["O", 0.8256, 0.2007, 0.5235], ["O", 0.8887, 0.9704, 0.3901], ["O", 0.6611, 0.7017, 0.3436], ["O", 0.6595, 0.311, 0.2869], ["O", 0.5783, 0.1098, 0.6762], ["Al", 0.835, 0.5479, 0.549], ["O", 0.833, 0.1565, 0.6961], ["Al", 0.6523, 0.7856, 0.7042], ["Al", 0.9621, 0.9723, 0.4521], ["O", 0.8583, 0.7861, 0.4518], ["Al", 0.0757, 0.51, 0.8271], ["Al", 0.1641, 0.0268, 0.6536], ["H", 0.5582, 0.6186, 0.2292], ["H", 0.7936, 0.5146, 0.2325], ["H", 0.153, 0.8292, 0.249], ["H", 0.1242, 0.3894, 0.2261], ["H", 0.011, 0.3543, 0.8946], ["H", 0.0173, 0.0775, 0.9255], ["H", 0.5307, 0.6038, 0.8848], ["H", 0.1529, 0.6794, 0.9021]]}, "structure_after_r2scan": {"lattice_angstrom": [[11.46, 0.0, 0.0], [-5.73, 9.924, 0.0], [0.0, 0.0, 27.062]], "sites_fractional": [["Mo", 0.0738, 0.6044, 0.0613], ["Se", 0.7403, 0.2711, 0.0012], ["Se", 0.7411, 0.2723, 0.1242], ["Mo", 0.2414, 0.9382, 0.0618], ["Se", 0.9067, 0.6048, 0.0003], ["Se", 0.909, 0.6049, 0.1235], ["Mo", 0.0747, 0.1052, 0.0623], ["Se", 0.7411, 0.7719, 0.0011], ["Se", 0.7409, 0.7699, 0.1242], ["Mo", 0.2414, 0.4376, 0.0619], ["Se", 0.9047, 0.103, 0.0022], ["Se", 0.9081, 0.1053, 0.1242], ["Mo", 0.4081, 0.7713, 0.0619], ["Se", 0.0736, 0.4362, 0.0002], ["Se", 0.0745, 0.4388, 0.1227], ["Mo", 0.4084, 0.2709, 0.062], ["Se", 0.0739, 0.9382, 0.0007], ["Se", 0.075, 0.9381, 0.1235], ["Mo", 0.5747, 0.6045, 0.0622], ["Se", 0.2428, 0.2715, 0.001], ["Se", 0.2422, 0.2714, 0.1232], ["Mo", 0.74, 0.937, 0.0632], ["Se", 0.4084, 0.6046, 0.0006], ["Se", 0.4076, 0.6045, 0.1231], ["Mo", 0.5744, 0.1044, 0.0628], ["Se", 0.2416, 0.7716, 0.0003], ["Se", 0.2404, 0.7706, 0.123], ["Mo", 0.7413, 0.4386, 0.0624], ["Se", 0.409, 0.1047, 0.0008], ["Se", 0.407, 0.1041, 0.1239], ["Mo", 0.9077, 0.771, 0.0623], ["Se", 0.5749, 0.4382, 0.0007], ["Se", 0.5738, 0.4373, 0.1237], ["Mo", 0.9068, 0.2713, 0.0624], ["Se", 0.5754, 0.9385, 0.0012], ["Se", 0.5731, 0.937, 0.1244], ["Al", 0.4736, 0.0691, 0.6251], ["Al", 0.5376, 0.8518, 0.6045], ["O", 0.1886, 0.7736, 0.2583], ["O", 0.3143, 0.3964, 0.6399], ["O", 0.5268, 0.1592, 0.3762], ["O", 0.9932, 0.7352, 0.5421], ["O", 0.3358, 0.0803, 0.6366], ["Al", 0.996, 0.3049, 0.6792], ["Al", 0.1548, 0.5796, 0.4511], ["Al", 0.8168, 0.1285, 0.4663], ["O", 0.429, 0.495, 0.513], ["Al", 0.8133, 0.9707, 0.7855], ["O", 0.7561, 0.1514, 0.2491], ["O", 0.3041, 0.4219, 0.3132], ["Al", 0.9949, 0.3624, 0.5435], ["O", 0.944, 0.4819, 0.5619], ["Al", 0.1885, 0.555, 0.7212], ["O", 0.5577, 0.601, 0.8531], ["O", 0.4104, 0.8846, 0.6268], ["O", 0.1251, 0.4752, 0.3894], ["Al", 0.0803, 0.6062, 0.2778], ["O", 0.2073, 0.5105, 0.785], ["O", 0.8652, 0.0811, 0.8331], ["Al", 0.5683, 0.5615, 0.3719], ["Al", 0.5394, 0.1338, 0.441], ["O", 0.7842, 0.4157, 0.3902], ["O", 0.3207, 0.6187, 0.6763], ["Al", 0.1219, 0.0511, 0.7725], ["Al", 0.079, 0.3158, 0.4337], ["N", 0.0767, 0.8664, 0.7865], ["O", 0.831, 0.6359, 0.6104], ["O", 0.3741, 0.381, 0.7423], ["O", 0.4852, 0.9019, 0.2764], ["O", 0.63, 0.8017, 0.4266], ["Al", 0.8303, 0.5129, 0.7608], ["N", 0.5615, 0.1471, 0.569], ["Al", 0.2831, 0.8391, 0.4711], ["O", 0.7629, 0.7894, 0.7848], ["Al", 0.6914, 0.3051, 0.6898], ["O", 0.8936, 0.3098, 0.3283], ["Al", 0.8896, 0.804, 0.6275], ["Al", 0.2689, 0.0428, 0.5012], ["Al", 0.5953, 0.4379, 0.2668], ["O", 0.2826, 0.1611, 0.3546], ["O", 0.8546, 0.6804, 0.8581], ["Al", 0.8226, 0.3168, 0.2685], ["O", 0.8221, 0.8131, 0.6864], ["N", 0.0331, 0.3514, 0.6126], ["Al", 0.0106, 0.7228, 0.837], ["O", 0.679, 0.9356, 0.745], ["Al", 0.0235, 0.1941, 0.8519], ["Al", 0.2538, 0.276, 0.6897], ["Al", 0.2881, 0.5471, 0.3472], ["O", 0.8468, 0.5699, 0.4831], ["O", 0.1279, 0.6711, 0.871], ["N", 0.3576, 0.0114, 0.4463], ["O", 0.0733, 0.8782, 0.631], ["O", 0.3355, 0.7149, 0.4611], ["O", 0.4077, 0.3167, 0.2568], ["O", 0.6336, 0.8917, 0.6582], ["O", 0.7996, 0.411, 0.6435], ["O", 0.2575, 0.8882, 0.5335], ["O", 0.1408, 0.3307, 0.7166], ["Al", 0.8996, 0.1593, 0.349], ["O", 0.2181, 0.1133, 0.7181], ["Al", 0.6351, 0.3206, 0.3491], ["O", 0.1511, 0.2123, 0.8068], ["Al", 0.6672, 0.1054, 0.5375], ["Al", 0.9496, 0.4524, 0.3671], ["O", 0.0521, 0.3737, 0.8614], ["O", 0.6135, 0.2962, 0.4703], ["O", 0.2772, 0.8809, 0.3479], ["O", 0.1096, 0.9364, 0.3818], ["O", 0.9532, 0.4714, 0.2475], ["Al", 0.7215, 0.458, 0.445], ["O", 0.5243, 0.5597, 0.2481], ["Al", 0.9037, 0.8173, 0.7447], ["Al", 0.3384, 0.7967, 0.3078], ["N", 0.0838, 0.424, 0.4836], ["O", 0.757, 0.3464, 0.7476], ["Al", 0.6474, 0.0171, 0.283], ["O", 0.0296, 0.4746, 0.6931], ["Al", 0.689, 0.0439, 0.6946], ["O", 0.7291, 0.5364, 0.2275], ["O", 0.7352, 0.0082, 0.3359], ["O", 0.0964, 0.9571, 0.485], ["Al", 0.9906, 0.7551, 0.4779], ["O", 0.9586, 0.9979, 0.7524], ["O", 0.2323, 0.4324, 0.21], ["Al", 0.1294, 0.804, 0.5813], ["Al", 0.6801, 0.4832, 0.6246], ["N", 0.9974, 0.585, 0.794], ["Al", 0.5365, 0.603, 0.556], ["O", 0.1348, 0.6768, 0.6183], ["O", 0.5942, 0.3969, 0.6829], ["O", 0.857, 0.0062, 0.4875], ["Al", 0.0782, 0.7292, 0.7479], ["Al", 0.7387, 0.8708, 0.3696], ["O", 0.4112, 0.5486, 0.3956], ["O", 0.3918, 0.7338, 0.3606], ["Al", 0.1124, 0.7816, 0.3761], ["Al", 0.7022, 0.712, 0.4591], ["Al", 0.3196, 0.0362, 0.3796], ["O", 0.2132, 0.7305, 0.7181], ["O", 0.5668, 0.5492, 0.6132], ["Al", 0.231, 0.3665, 0.7738], ["O", 0.6729, 0.7312, 0.5215], ["Al", 0.9811, 0.4871, 0.6269], ["O", 0.6684, 0.4357, 0.559], ["Al", 0.3515, 0.4385, 0.2488], ["N", 0.3684, 0.212, 0.5219], ["O", 0.904, 0.2172, 0.4136], ["O", 0.8646, 0.9067, 0.5893], ["Al", 0.5457, 0.276, 0.535], ["Al", 0.0988, 0.0894, 0.3683], ["Al", 0.4519, 0.7132, 0.4171], ["O", 0.6481, 0.9476, 0.5568], ["O", 0.9132, 0.67, 0.7235], ["Al", 0.5525, 0.4799, 0.7299], ["O", 0.1577, 0.2787, 0.5414], ["Al", 0.3706, 0.3106, 0.3221], ["O", 0.4613, 0.6809, 0.5932], ["O", 0.0809, 0.1742, 0.9074], ["O", 0.112, 0.1768, 0.4303], ["O", 0.5488, 0.6247, 0.7038], ["O", 0.6422, 0.0739, 0.468], ["O", 0.1334, 0.1618, 0.6418], ["Al", 0.7106, 0.6483, 0.8261], ["Al", 0.7756, 0.9056, 0.5407], ["O", 0.2293, 0.6091, 0.297], ["O", 0.6794, 0.5286, 0.7765], ["N", 0.5494, 0.4169, 0.3382], ["Al", 0.3127, 0.3284, 0.517], ["O", 0.6425, 0.5544, 0.4301], ["Al", 0.2779, 0.7413, 0.6562], ["Al", 0.1571, 0.2975, 0.6038], ["N", 0.1135, 0.7204, 0.441], ["O", 0.0211, 0.621, 0.3409], ["Al", 0.4375, 0.5695, 0.6474], ["O", 0.0483, 0.1743, 0.3283], ["O", 0.8413, 0.2126, 0.524], ["O", 0.905, 0.9829, 0.3897], ["O", 0.6747, 0.7153, 0.3433], ["O", 0.6791, 0.3286, 0.2867], ["O", 0.5943, 0.1244, 0.677], ["Al", 0.851, 0.5629, 0.5496], ["O", 0.8489, 0.1716, 0.6957], ["Al", 0.6681, 0.8003, 0.7049], ["Al", 0.979, 0.9853, 0.4512], ["O", 0.8751, 0.7988, 0.4513], ["Al", 0.0948, 0.5287, 0.8284], ["Al", 0.1807, 0.0416, 0.6543], ["H", 0.5824, 0.6529, 0.2406], ["H", 0.806, 0.5235, 0.2273], ["H", 0.174, 0.8429, 0.2452], ["H", 0.1537, 0.4285, 0.2244], ["H", 0.0469, 0.3787, 0.8972], ["H", 0.0297, 0.0931, 0.9261], ["H", 0.5456, 0.6004, 0.8881], ["H", 0.1748, 0.7013, 0.9022]]}, "definitions": "The barrier for holes is the channel's valence edge less the insulator's, and that for electrons is the insulator's conduction edge less the channel's. By our own rule, the glass's valence edge passes over one filled level for every 20 anions, which in oxides usually puts it 0.2 to 0.7 eV under the highest, and with nitrogen can put it further. Its conduction edge passes over up to as many empty levels that are spread over fewer than ten atoms.", "run_times": ["r²SCAN and HSE06 on the channel in our DFT code, 2 runs (3 to 12 atoms): 10 to 58 s each on 16 vCPUs (AMD EPYC).", "melt, quench and vibrations of the glass with PET-MAD, 6 runs (124 atoms): 1,336 to 3,092 s each on 4 vCPUs (AMD EPYC, Intel Xeon).", "r²SCAN relaxation of the glass in our DFT code, 6 runs (124 atoms): 96 to 401 s each on 16 vCPUs (AMD EPYC, Intel Xeon).", "levels of the glass in our DFT code, once with HSE06 and twice with dielectric-dependent PBE0, 6 runs (124 atoms): 102 to 258 s each on 16 vCPUs (AMD EPYC, Intel Xeon).", "melt and quench of the film with PET-MAD, 16 runs (160 atoms): 1,714 to 3,637 s each on 4 vCPUs (AMD EPYC).", "relaxation of the sheet on the film with PET-MAD and D3, 16 runs (196 atoms): 605 to 812 s each on 4 vCPUs (AMD EPYC).", "r²SCAN+rVV10 relaxation of the stack in our DFT code, 16 runs (196 atoms): 85 to 133 s each on 16 vCPUs (AMD EPYC, Intel Xeon)."]}